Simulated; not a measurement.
{"film": "amorphous MgSiO₃", "guest": "Hf", "method": "Plane-wave PAW DFT in our DFT code, at Γ, in fixed periodic cells with one added atom of the guest. Many starts were proposed by a learned potential, and r²SCAN found every structure here, with a cutoff of 330 eV, coarse grids and a held total spin. Energies are single points at those structures, with a free spin and the program's search for lower electronic states, in r²SCAN, r²SCAN+rVV10 and PBEsol at 570 eV, and in HSE06 and DD-PBE0 at 510 eV. (The cutoffs are smooth, and the program's warnings quote their upper ends, 10% higher.) Another method may prefer another site, spin or path than r²SCAN's. DD-PBE0 is PBE0 with 1/ε∞ of exact exchange, here 0.4. A full shell with a wide gap was tested for a magnetic state only in r²SCAN. There is no spin–orbit coupling, and no thermal or zero-point term. A cell's highest filled and lowest empty Kohn–Sham levels are given where they lie at the guest, shifted for its images, which can put them outside the gap.", "cells": "The film is modelled by 5 periodic cells, with no surface, which were chosen from 8 for a low energy and a wide gap. They were quenched from the melt, with springs to keep hot anions from pairing: 5 by the learned potential NEP89, under 1 GPa, at a median of about 9 K/ps. The learned potential PET-MAD-S 1.6 then annealed each briefly and kept whichever of 210 or more local disturbances lowered it, and r²SCAN+rVV10 relaxed it to zero stress. This record uses 2 of them.", "check_against_measurements": "We found no measured energy of solution or charge level to check these against. Ten ions' bonds in silica, two silicate glasses and As₂Se₃ were a mean of 3.7% from those in X-ray absorption, and mostly too long, which missed our mark of 3%. The measured ions have compensating charges nearby, which these lack, and six are in a glass of another composition.", "known_errors": "Cells scatter by a median 0.14 eV, and in 10 trials another seed's first search moved the stablest energy by a mean of 0.15 eV (each about 6% of a typical one), and at worst by 0.65 eV. In cells four times as large, 9 energies at charge +1 moved by a mean of 0.02 eV (about 1%), 16 at +2 by 0.10 eV (2%), and 10 at higher charges by 0.25 eV (5%), and at worst by 0.53 eV. About a tenth of charged sites have a potential that is centred away from the guest, and can be further off. VASP's r²SCAN, at the same structures, differed from 21 energies of solution by a mean of 0.04 eV (1.5%). A search twice as hard found a site over 0.1 eV lower for 16 of 81 charges, and ended that much higher for 3. Real films have rarer and deeper sites, and other defects, than a few small cells do, and their density may differ.", "film_alone": {"atoms_in_a_cell": {"Mg": 22, "O": 66, "Si": 22}, "density_g_per_cm3": 2.81, "r²SCAN_permittivity_at_Γ_as_a_median_of_three_cells": {"static": 7.14, "optical": 2.53}, "gap_at_Γ_eV": {"r²SCAN": 4.49, "r²SCAN+rVV10": 4.39, "PBEsol": 3.8, "HSE06": 5.57, "DD-PBE0": 7.84}}, "definitions": "An energy of solution is that of moving one atom from its own crystal (hcp Hf, relaxed in each semilocal method on a dense mesh), or from the vacuum, to the lowest site found in a cell. Any electrons go to or from the middle of that method's gap. A real contact sets another Fermi level, and each eV higher adds the charge × 1 eV, so a negative energy needn't mean that the metal dissolves. A charge is the whole cell's, and needn't be the guest's oxidation state. Its images are corrected by Kumagai and Oba's scheme. Charges from 0 to +4 were tried. A learned potential relaxed over 100 starts in a cell, in its voids and its bonds, and at each charge r²SCAN relaxed the lowest few and some others. In cell 1 r²SCAN also started from low sites found there for Au, Ru and Mn. In cell 2 r²SCAN also started from low sites found there for Zn, Pt and W. The guest replaces no atom, so a slow reaction with the film could end lower. A charge has values only if r²SCAN leaves no loose electron, hole or spin in the film in at least half of the cells, though the film's own bonds may take up or give a pair of electrons. A level under 0 or over the gap lies in a band. Two of the film's atoms count as bonded up to 0.33 Å over their covalent radii's sum, unless both are Si, Ge, B or P and they share two or more N, O or C neighbours. A bond is listed as broken or made only if their distance also changes by over 0.5 Å, and a metal's contacts with metals, Si or Ge aren't listed.", "stablest_charge_at_mid-gap": {"r²SCAN": "+4", "r²SCAN+rVV10": "+4", "PBEsol": "+4", "HSE06": "+4", "DD-PBE0": "+4"}, "its_mean_energy_of_solution_eV": {"from_its_crystal": {"r²SCAN+rVV10": -2.11, "PBEsol": -1.95}, "from_the_free_atom": {"r²SCAN": -8.16, "r²SCAN+rVV10": -8.79, "PBEsol": -9.01, "HSE06": -8.99, "DD-PBE0": -10.03}}, "references'_moments_μB": {"the_free_atom": 2.0}, "mean_charge_levels_over_the_valence_edge_eV": {"r²SCAN": {"+4/+2": 2.72, "+2/0": 3.18}, "r²SCAN+rVV10": {"+4/+2": 2.69, "+2/0": 3.17}, "PBEsol": {"+4/+2": 2.39, "+2/0": 2.84}, "HSE06": {"+4/+2": 3.6, "+2/0": 4.06}, "DD-PBE0": {"+4/+2": 5.04, "+2/+1": 5.43, "+1/0": 5.61}}, "methods_agree_on": {"the_stablest_charge": true, "the_sign_from_its_crystal": true, "the_sign_from_the_free_atom": true}, "by_charge": {"0": {"mean_from_its_crystal_eV": {"r²SCAN": 1.03, "r²SCAN+rVV10": 0.84, "PBEsol": 0.93}, "mean_from_the_free_atom_eV": {"r²SCAN": -5.34, "r²SCAN+rVV10": -5.85, "PBEsol": -6.13, "HSE06": -4.81, "DD-PBE0": -4.57}, "r²SCAN_lowest_sites": {"cell 1": {"from_its_crystal_eV": 1.19, "film's_bonds_changed": {"broken": {"Si–O": 2}, "made": {"Mg–O": 1}}, "neighbours_Å": "O 1.80, O 2.09, O 2.36, Si 2.71, Si 2.72, O 2.80, O 2.82", "guest's_Bader_charge_e": 2.2, "cell's_moment_μB": 0, "highest_filled_level": {"over_the_film's_valence_edge_eV": 1.57, "share_on_the_guest": 0.24}}, "cell 2": {"from_its_crystal_eV": 0.86, "film's_bonds_changed": {"broken": {"Mg–O": 9, "Si–O": 2}, "made": {"Mg–O": 5}}, "neighbours_Å": "O 1.98, O 2.03, O 2.12, O 2.14, Mg 3.30", "guest's_Bader_charge_e": 1.58, "cell's_moment_μB": 0, "highest_filled_level": {"over_the_film's_valence_edge_eV": 2.96, "share_on_the_guest": 0.43}}}}, "+1": {"mean_from_its_crystal_eV": {"r²SCAN+rVV10": -0.12, "PBEsol": 0.11}, "mean_from_the_free_atom_eV": {"r²SCAN": -6.26, "r²SCAN+rVV10": -6.81, "PBEsol": -6.95, "HSE06": -6.06, "DD-PBE0": -6.26}, "r²SCAN_lowest_sites": {"cell 1": {"from_its_crystal_eV": 0.37, "charge_correction_in_that_eV": 0.25, "film's_bonds_changed": {"broken": {"Mg–O": 6, "Si–O": 2}, "made": {"Mg–O": 5, "Si–O": 1}}, "neighbours_Å": "O 2.03, O 2.12, O 2.21, O 2.24, O 2.31, O 2.64", "guest's_Bader_charge_e": 2.19, "cell's_moment_μB": 1.0, "guest's_Hirshfeld_moment_μB": 0.56, "highest_filled_level": {"over_the_film's_valence_edge_eV": 3.49, "share_on_the_guest": 0.49}}, "cell 2": {"charge_correction_in_that_eV": 0.25, "film's_bonds_changed": {"broken": {"Mg–O": 6, "Si–O": 2}, "made": {"Mg–O": 6}}, "neighbours_Å": "O 1.99, O 1.99, O 2.02, O 2.08, O 2.12, O 2.89", "guest's_Bader_charge_e": 2.66, "cell's_moment_μB": 1.0, "guest's_Hirshfeld_moment_μB": 0.05, "highest_filled_level": {"over_the_film's_valence_edge_eV": 2.52, "share_on_the_guest": 0.03}}}}, "+2": {"mean_from_the_free_atom_eV": {"r²SCAN": -7.21, "r²SCAN+rVV10": -7.79, "PBEsol": -8.02, "HSE06": -7.35, "DD-PBE0": -7.78}, "r²SCAN_lowest_sites": {"cell 1": {"from_its_crystal_eV": -0.87, "charge_correction_in_that_eV": 0.98, "film's_bonds_changed": {"broken": {"Mg–O": 7, "Si–O": 2}, "made": {"Mg–O": 5, "Si–O": 1}}, "neighbours_Å": "O 1.98, O 2.04, O 2.07, O 2.16, O 2.28, O 2.55", "guest's_Bader_charge_e": 2.66, "cell's_moment_μB": 0, "highest_filled_level": {"over_the_film's_valence_edge_eV": -0.15, "share_on_the_guest": 0.07}, "lowest_empty_level": {"over_the_film's_valence_edge_eV": 3.63, "share_on_the_guest": 0.38}}, "cell 2": {"charge_correction_in_that_eV": 1.01, "film's_bonds_changed": {"broken": {"Mg–O": 7, "Si–O": 2}, "made": {"Mg–O": 6}}, "neighbours_Å": "O 1.99, O 2.04, O 2.12, O 2.12, O 2.13, O 2.27", "guest's_Bader_charge_e": 2.73, "cell's_moment_μB": 0, "highest_filled_level": {"over_the_film's_valence_edge_eV": -0.44, "share_on_the_guest": 0.02}, "lowest_empty_level": {"over_the_film's_valence_edge_eV": 3.35, "share_on_the_guest": 0.23}}}}, "+3": {"mean_from_the_free_atom_eV": {"r²SCAN": -7.51, "r²SCAN+rVV10": -8.11, "PBEsol": -8.32, "HSE06": -8.0, "DD-PBE0": -8.79}, "r²SCAN_lowest_sites": {"cell 1": {"from_its_crystal_eV": -0.59, "charge_correction_in_that_eV": 2.21, "film's_bonds_changed": {"broken": {"Mg–O": 8}, "made": {"Mg–O": 6}}, "guest's_Bader_charge_e": 2.27, "cell's_moment_μB": 1.0, "guest's_Hirshfeld_moment_μB": 0.3}, "cell 2": {"charge_correction_in_that_eV": 1.82, "film's_bonds_changed": {"broken": {"Mg–O": 17}, "made": {"Mg–O": 14}}, "guest's_Bader_charge_e": 2.39, "cell's_moment_μB": 1.0, "guest's_Hirshfeld_moment_μB": 0.48, "highest_filled_level": {"over_the_film's_valence_edge_eV": 2.6, "share_on_the_guest": 0.42}, "atoms_within_3.6_Å_of_the_guest_xyz": "O -0.18 -0.80 -1.81; O -0.47 -1.80 1.00; O 0.83 1.85 -0.86; O 1.81 -0.96 0.81; O 0.49 1.22 1.82; O -1.54 1.71 0.18; Si 1.05 -2.28 1.40; O -1.84 0.21 2.40; Si -2.66 1.01 1.13; Si 0.52 -0.10 -3.08; Mg -0.06 3.09 0.49; Mg 2.54 0.59 1.86; Si -0.49 0.96 3.09; Si 2.03 1.85 -1.93; O 2.06 0.37 -2.64; O -3.53 -0.05 0.25"}}}, "+4": {"mean_from_the_free_atom_eV": {"r²SCAN": -8.16, "r²SCAN+rVV10": -8.79, "PBEsol": -9.01, "HSE06": -8.99, "DD-PBE0": -10.03}, "r²SCAN_lowest_sites": {"cell 1": {"charge_correction_in_that_eV": 3.59, "film's_bonds_changed": {"broken": {"Mg–O": 8}, "made": {"Mg–O": 6}}, "neighbours_Å": "O 2.06, O 2.07, O 2.07, O 2.12, O 2.15, O 2.20, O 2.58, O 2.93", "guest's_Bader_charge_e": 2.72, "cell's_moment_μB": 0}, "cell 2": {"charge_correction_in_that_eV": 3.35, "film's_bonds_changed": {"broken": {"Mg–O": 17}, "made": {"Mg–O": 15}}, "neighbours_Å": "O 1.96, O 2.06, O 2.12, O 2.14, O 2.18, O 2.23, O 2.97", "guest's_Bader_charge_e": 2.75, "cell's_moment_μB": 0}}}}, "doubts": ["Some of these results are doubtful; see the notes after them."], "notes_on_the_results": {"doubts": ["At charge +1 in cell 2, the film is close to its structure at another charge, which ends 0.31 eV lower in r²SCAN once the guest is taken out, and that gain isn't counted here either.", "At charge +2 in cell 2, the film ends 0.31 eV lower in r²SCAN once the guest is taken out again, and that gain isn't counted.", "At charge +3 in cell 2, the program questions the state or energy in PBEsol (changed_orbitals).", "At charge +3 in cell 2, the film ends 0.20 eV lower in r²SCAN once the guest is taken out again, and that gain isn't counted.", "At charge +4 in cell 2, the film ends 0.20 eV lower in r²SCAN once the guest is taken out again, and that gain isn't counted."]}, "run_times": ["the guest's starting places, by geometry alone, 2 runs: 10 to 11 s each on 4 vCPUs (AMD EPYC 9755).", "relaxations with a learned potential, and not DFT, 20 runs (111 atoms): 4 to 23 s each on one shared H100.", "relaxations at each charge, in r²SCAN at the searches' cutoff, in our DFT code, 2 runs (111 atoms): 165 to 250 s each on one H100.", "relaxations at each charge, in r²SCAN at the searches' cutoff, in our DFT code, 10 runs (111 atoms): 162 to 699 s each on 4 vCPUs (AMD EPYC 9755).", "single points in r²SCAN, then r²SCAN+rVV10, then PBEsol, with the search for lower states, in our DFT code, 12 runs (110 to 111 atoms): 44 to 400 s each on 8 vCPUs (AMD EPYC, AMD EPYC 9755).", "single points in HSE06, then DD-PBE0, with the search for lower states, in our DFT code, 2 runs (110 atoms): 12 s each on one H200.", "relaxations of the film with the guest taken out, in r²SCAN at the searches' cutoff, in our DFT code, 2 runs (110 atoms): 859 to 884 s each on 4 vCPUs (AMD EPYC 9755).", "single points in r²SCAN, with the search for lower states, in our DFT code, 2 runs (110 atoms): 232 to 247 s each on 8 vCPUs (AMD EPYC 9755).", "single points in HSE06, then DD-PBE0, with the search for lower states, in our DFT code, 10 runs (111 atoms): 14 to 39 s each on one H100.", "the free atom in r²SCAN, in our DFT code (1 atoms): 132 s on 8 vCPUs (AMD EPYC).", "the free atom in r²SCAN+rVV10, in our DFT code (1 atoms): 177 s on 8 vCPUs (AMD EPYC).", "the free atom in PBEsol, in our DFT code (1 atoms): 54 s on 8 vCPUs (AMD EPYC).", "the free atom in HSE06, in our DFT code (1 atoms): 108 s on 8 vCPUs (AMD EPYC).", "the free atom in DD-PBE0, in our DFT code (1 atoms): 268 s on 8 vCPUs (AMD EPYC 9755).", "the guest's own crystal, relaxed in r²SCAN, in our DFT code (2 atoms): 23 s on 8 vCPUs (AMD EPYC).", "the guest's own crystal, relaxed in r²SCAN+rVV10, in our DFT code (2 atoms): 26 s on 8 vCPUs (AMD EPYC).", "the guest's own crystal, relaxed in PBEsol, in our DFT code (2 atoms): 13 s on 8 vCPUs (AMD EPYC)."]}